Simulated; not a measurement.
{"material": "Pnma Ni₂Si(001) on C2/c Cu₆Sn₅(100)", "family": "joints between two conductors", "design": {"substrate": "Cu6Sn5", "film": "Ni2Si", "fit": 1}, "method": "One abrupt interface between two stoichiometric slabs in vacuum, at 0 K, with the film strained to the substrate. Indices are on the axes of each space group's standard setting. Each crystal was relaxed beforehand in r²SCAN+rVV10 in VASP. The learned potential PET-MAD ranked its faces and endings, and with D3 chose the arrangement, and but for magnetic metals and some other magnets set the film's thinning and inner displacements and each slab's far face, which DFT holds as they are. r²SCAN+rVV10 in our DFT code (PAW, 480 eV, dipole correction) relaxed up to 6 Å on each side of the interface, and the same atoms of each slab alone, for up to three pairs of endings. The values are those of the pair with the highest work of separation less the cost of its two cuts, which is the potential's less what the bare slabs gain in DFT.", "check_against_measurements": {"summary": "The works were compared with published values for 30 pairs. The 6 pairs of solid elements, whose values rest on estimated surface energies, were 0.27 J/m² off (root mean square), but the 24 of a metal on a carbide, nitride or boride, mostly measured as liquid drops and then raised by 28% (the median by which the solid metals' calculated surface energies exceed their liquids' measured surface tensions), were 1.3 J/m² too high on average, and their differences hardly beat predicting none (1.15 against 1.26 J/m²). The work functions of 41 faces, nearly all of elements, were 0.31 eV off, and 0.11 eV too low on average. Works between other compounds, and the distance, are unchecked. About a fifth of the library was added after this comparison: most of its magnets, ordered alloys and semimetals, every crystal of over 24 atoms, and those with Pr, Nd or a noble gas.", "properties": {"work of separation": {"bar": "missed, with an error in a change of 1.18 J/m², against a bar of 0.45 and 1.44 for predicting no change", "least_change_taken_as_resolved": "1.45 J/m²"}, "contact potential": {"bar": "missed, with an error in a change of 0.41 eV, against a bar of 0.30 and 0.82 for predicting no change", "least_change_taken_as_resolved": "0.45 eV"}}}, "warnings": ["Nothing tests whether the two crystals would react, or whether this interface could be grown. Other faces, endings or oxygen contents can give very different values."], "substrate": {"formula": "Cu6Sn5", "space_group": "C2/c", "lattice_lengths_A": [10.944, 7.237, 9.824], "face": "(100)", "cells_in_the_ending": 1, "outer_planes_before_relaxing": "Cu₂Sn₂, Cu₂Sn₂ at 1.2 Å, Cu₄Sn₂ at 2.3 Å", "bare_work_function_eV": 4.64}, "film": {"formula": "Ni2Si", "space_group": "Pnma", "lattice_lengths_A": [4.913, 3.698, 6.996], "face": "(001)", "cells_in_the_ending": 1, "outer_planes_before_relaxing": "Ni, Si at 0.6 Å, Ni at 1.0 Å, Ni at 1.9 Å", "note": "The lattice lengths are the unstrained crystal's, and the bare levels the strained film's.", "bare_work_function_eV": 4.79}, "fit": "4 cells of Ni₂Si(001) on 1 of Cu₆Sn₅(100), with [010] along [010], in 71.1 Å² and 162 atoms; the film is strained by +0.0% and −2.1% in the plane and +1.3% along its normal", "values": {"work_of_separation_J_per_m2": 2.68, "shortest_distance_across_A": 2.36, "contact_potential_eV": 0.15}, "standard_errors": {"work_of_separation_J_per_m2": 0.03, "contact_potential_eV": 0.11, "shortest_distance_across_A": 0.06}, "definitions": {"work_of_separation_J_per_m2": "The energy to part the interface into two relaxed slabs, with the film still strained.", "shortest_distance_across_A": "The shortest distance between an atom of the substrate and one of the film.", "contact_potential_eV": "The film's work function less the substrate's, on the bare faces that join.", "standard_errors": "Rough allowances for tied endings, a field in a slab, charge in r²SCAN's bands or a semimetal's gap on the k-mesh. They aren't statistical, and leave out the method's own error."}, "search": ["the learned potential PET-MAD, with D3's dispersion, relaxed 126 placings of 9 pairs of endings, and has a work of separation of 3.03 J/m² for this one", "Cu₆Sn₅ ends, before relaxing and in one cell of its face, in Cu₂Sn₂, Cu₂Sn₂ at 1.2 Å, Cu₄Sn₂ at 2.3 Å", "Ni₂Si ends, before relaxing and in one cell of its face, in Ni, Si at 0.6 Å, Ni at 1.0 Å, Ni at 1.9 Å"], "other_endings": ["in the same DFT with Ni₂Si ending in Ni, Si at 0.4 Å, Ni at 1.0 Å, Ni at 1.6 Å, which ranks 0.01 J/m² behind: contact potential −0.08 eV and work of separation 2.62 J/m² (its joined cell's furthest atom, of Ni, moved 2.10 Å; less sure, for a rearranged joined cell)", "in the same DFT with Cu₆Sn₅ ending in Cu₂Sn₂, Cu₂Sn₂ at 1.1 Å, Cu₂Sn₂ at 2.2 Å, which ranks 0.02 J/m² behind: contact potential +0.21 eV and work of separation 2.67 J/m² (its joined cell's furthest atom, of Sn, moved 1.28 Å; less sure, for a rearranged joined cell)", "another pair of endings ties with the first, in this ranking or in the potential's alone, so its values could have come first"], "bonding": "shortest distance across 2.36 Å (Ni–Cu, the film's atom first); contacts within 1.17 times their covalent radii and 0.7 Å of both atoms' shortest: Ni–Cu 14.1 per nm² at 2.36–2.64 Å, Si–Cu 5.6 per nm² at 2.49–2.50 Å, Ni–Sn 16.9 per nm² at 2.58–3.02 Å, Si–Sn 2.8 per nm² at 2.81 Å", "structure": {"cell_A": [[7.237, 0.0, 0.0], [0.0, 9.824, 0.0], [0.0, 0.0, 43.2]], "symbols": "Sn Sn Cu Cu Sn Sn Cu Cu Cu Cu Cu Cu Sn Sn Cu Cu Sn Sn Cu Cu Sn Sn Sn Sn Cu Cu Sn Sn Cu Cu Cu Cu Cu Cu Sn Sn Cu Cu Sn Sn Cu Cu Sn Sn Sn Sn Cu Cu Sn Sn Cu Cu Cu Cu Cu Cu Sn Sn Cu Cu Sn Sn Cu Cu Sn Sn Ni Si Ni Ni Si Ni Ni Si Ni Ni Si Ni Ni Si Ni Ni Si Ni Ni Si Ni Ni Si Ni Ni Si Ni Ni Si Ni Ni Si Ni Ni Si Ni Ni Si Ni Ni Si Ni Ni Si Ni Ni Si Ni Ni Si Ni Ni Si Ni Ni Si Ni Ni Si Ni Ni Si Ni Ni Si Ni Ni Si Ni Ni Si Ni Ni Si Ni Ni Si Ni Ni Si Ni Ni Si Ni Ni Si Ni Ni Si Ni Ni Si Ni Ni Si Ni", "substrate_atoms": 66, "positions_from_the_learned_potential_A": [[0.93, 9.19, 6.84], [6.29, 4.27, 6.85], [7.04, 6.81, 7.15], [0.19, 1.9, 7.15], [2.65, 2.72, 7.8], [4.59, 7.64, 7.8], [3.29, 0.07, 8.09], [3.94, 4.99, 8.09], [7.13, 8.18, 9.19], [0.1, 3.28, 9.19], [6.07, 5.74, 9.22], [1.17, 0.83, 9.22], [1.47, 5.64, 8.85], [5.76, 0.72, 8.86], [3.76, 6.35, 10.2], [3.48, 1.44, 10.2], [4.86, 3.68, 10.26], [2.38, 8.59, 10.26], [7.17, 9.6, 11.22], [0.07, 4.7, 11.22], [6.09, 7.15, 11.44], [1.15, 2.24, 11.43], [4.74, 0.23, 12.2], [2.5, 5.14, 12.2], [3.65, 7.62, 12.42], [3.59, 2.71, 12.42], [6.07, 3.63, 13.34], [1.17, 8.54, 13.34], [7.06, 1.01, 13.41], [0.18, 5.92, 13.41], [3.62, 9.01, 14.51], [3.62, 4.09, 14.51], [2.44, 6.55, 14.51], [4.79, 1.64, 14.51], [5.05, 6.55, 14.51], [2.18, 1.64, 14.51], [0.18, 7.18, 15.61], [7.06, 2.26, 15.61], [1.17, 4.56, 15.68], [6.07, 9.47, 15.68], [3.59, 0.57, 16.6], [3.65, 5.48, 16.6], [2.5, 7.96, 16.82], [4.74, 3.04, 16.82], [1.16, 1.06, 17.6], [6.07, 5.97, 17.6], [0.04, 8.42, 17.79], [7.19, 3.51, 17.79], [2.46, 4.43, 18.69], [4.78, 9.35, 18.69], [3.51, 1.82, 18.87], [3.74, 6.73, 18.87], [0.03, 9.8, 19.79], [7.2, 4.88, 19.79], [5.95, 7.42, 19.88], [1.29, 2.49, 19.88], [1.41, 7.44, 19.97], [5.82, 2.53, 19.97], [3.65, 7.81, 21.23], [3.58, 2.89, 21.24], [4.73, 5.3, 21.17], [2.5, 0.38, 21.18], [0.09, 1.44, 21.71], [7.14, 6.35, 21.72], [5.66, 9.33, 22.02], [1.58, 4.41, 22.01], [5.43, 9.29, 36.36], [7.24, 5.55, 35.82], [0.0, 7.86, 35.47], [5.43, 6.28, 34.63], [5.43, 8.53, 34.24], [0.0, 4.87, 33.5], [7.24, 7.32, 33.0], [5.43, 6.09, 32.31], [5.43, 8.7, 31.94], [0.0, 5.42, 31.07], [0.0, 8.03, 30.72], [5.43, 6.82, 30.02], [5.43, 9.28, 29.46], [0.0, 5.58, 28.75], [7.24, 7.87, 28.43], [5.42, 6.24, 27.54], [5.43, 8.55, 27.2], [0.0, 4.85, 26.46], [7.23, 7.3, 26.01], [5.44, 6.08, 25.23], [5.44, 8.71, 24.87], [7.23, 5.37, 23.98], [0.06, 7.82, 23.74], [5.3, 6.94, 23.04], [5.43, 4.38, 36.36], [7.24, 0.64, 35.82], [0.0, 2.95, 35.47], [5.43, 1.37, 34.63], [5.43, 3.62, 34.24], [0.0, 9.78, 33.5], [7.24, 2.41, 33.0], [5.43, 1.18, 32.31], [5.43, 3.79, 31.94], [0.0, 0.51, 31.07], [0.0, 3.12, 30.72], [5.43, 1.91, 30.02], [5.43, 4.36, 29.46], [0.0, 0.66, 28.75], [0.0, 2.96, 28.43], [5.42, 1.33, 27.54], [5.43, 3.64, 27.21], [7.23, 9.76, 26.46], [0.0, 2.39, 26.01], [5.42, 1.18, 25.22], [5.46, 3.8, 24.89], [0.01, 0.46, 23.98], [7.18, 2.91, 23.74], [5.33, 1.91, 22.95], [1.81, 9.29, 36.36], [3.62, 5.55, 35.82], [3.62, 7.86, 35.47], [1.81, 6.28, 34.63], [1.81, 8.53, 34.24], [3.62, 4.87, 33.5], [3.62, 7.32, 33.0], [1.81, 6.09, 32.31], [1.81, 8.7, 31.94], [3.62, 5.42, 31.07], [3.62, 8.03, 30.72], [1.81, 6.82, 30.02], [1.81, 9.28, 29.46], [3.62, 5.58, 28.75], [3.62, 7.88, 28.43], [1.81, 6.24, 27.54], [1.81, 8.55, 27.21], [3.62, 4.85, 26.45], [3.62, 7.31, 25.98], [1.81, 6.09, 25.22], [1.77, 8.71, 24.89], [3.65, 5.4, 23.96], [3.54, 8.05, 23.75], [1.91, 6.82, 22.95], [1.81, 4.38, 36.36], [3.62, 0.64, 35.82], [3.62, 2.95, 35.47], [1.81, 1.37, 34.63], [1.81, 3.62, 34.24], [3.62, 9.78, 33.5], [3.62, 2.41, 33.0], [1.81, 1.18, 32.31], [1.81, 3.79, 31.94], [3.62, 0.51, 31.07], [3.62, 3.12, 30.72], [1.81, 1.91, 30.02], [1.81, 4.36, 29.46], [3.62, 0.66, 28.75], [3.62, 2.96, 28.43], [1.81, 1.33, 27.54], [1.81, 3.64, 27.2], [3.62, 9.76, 26.45], [3.61, 2.4, 25.99], [1.8, 1.17, 25.23], [1.8, 3.8, 24.87], [3.59, 0.49, 23.96], [3.69, 3.14, 23.75], [1.93, 2.04, 23.04]], "relaxed_positions_A": [[0.93, 9.19, 6.84], [6.29, 4.27, 6.85], [7.04, 6.81, 7.15], [0.19, 1.9, 7.15], [2.65, 2.72, 7.8], [4.59, 7.64, 7.8], [3.29, 0.07, 8.09], [3.94, 4.99, 8.09], [7.13, 8.18, 9.19], [0.1, 3.28, 9.19], [6.07, 5.74, 9.22], [1.17, 0.83, 9.22], [1.47, 5.64, 8.85], [5.76, 0.72, 8.86], [3.76, 6.35, 10.2], [3.48, 1.44, 10.2], [4.86, 3.68, 10.26], [2.38, 8.59, 10.26], [7.17, 9.6, 11.22], [0.07, 4.7, 11.22], [6.09, 7.15, 11.44], [1.15, 2.24, 11.43], [4.74, 0.23, 12.2], [2.5, 5.14, 12.2], [3.65, 7.62, 12.42], [3.59, 2.71, 12.42], [6.07, 3.63, 13.34], [1.17, 8.54, 13.34], [7.06, 1.01, 13.41], [0.18, 5.92, 13.41], [3.62, 9.01, 14.51], [3.62, 4.09, 14.51], [2.44, 6.55, 14.51], [4.79, 1.64, 14.51], [5.05, 6.55, 14.51], [2.18, 1.64, 14.51], [0.18, 7.18, 15.61], [7.06, 2.26, 15.61], [1.17, 4.56, 15.68], [6.07, 9.47, 15.68], [3.59, 0.57, 16.6], [3.65, 5.48, 16.6], [2.5, 7.96, 16.82], [4.74, 3.04, 16.82], [1.17, 1.09, 17.59], [6.06, 6.0, 17.59], [0.05, 8.45, 17.78], [7.18, 3.54, 17.78], [2.44, 4.44, 18.65], [4.79, 9.35, 18.65], [3.49, 1.82, 18.87], [3.75, 6.73, 18.87], [0.01, 9.82, 19.78], [7.23, 4.91, 19.78], [5.94, 7.44, 19.9], [1.29, 2.52, 19.9], [1.42, 7.44, 19.91], [5.82, 2.52, 19.91], [3.64, 7.73, 21.26], [3.6, 2.82, 21.26], [4.76, 5.26, 21.14], [2.48, 0.35, 21.14], [0.07, 1.45, 21.71], [7.16, 6.36, 21.71], [5.63, 9.32, 22.02], [1.6, 4.41, 22.02], [5.43, 9.31, 36.4], [7.24, 5.57, 35.87], [-0.0, 7.88, 35.52], [5.43, 6.3, 34.68], [5.43, 8.56, 34.29], [-0.0, 4.89, 33.55], [7.24, 7.34, 33.04], [5.43, 6.11, 32.35], [5.43, 8.73, 31.99], [-0.0, 5.45, 31.12], [-0.0, 8.05, 30.77], [5.43, 6.84, 30.07], [5.43, 9.3, 29.5], [-0.0, 5.6, 28.8], [7.23, 7.9, 28.46], [5.43, 6.22, 27.58], [5.42, 8.49, 27.21], [0.0, 4.81, 26.52], [7.24, 7.26, 26.0], [5.44, 6.04, 25.27], [5.44, 8.67, 24.88], [7.23, 5.36, 24.0], [0.05, 7.83, 23.73], [5.3, 6.89, 23.06], [5.43, 4.4, 36.4], [7.24, 0.66, 35.87], [-0.0, 2.97, 35.52], [5.43, 1.39, 34.68], [5.43, 3.64, 34.29], [-0.0, 9.81, 33.55], [7.24, 2.43, 33.04], [5.43, 1.2, 32.35], [5.43, 3.81, 31.99], [-0.0, 0.53, 31.12], [-0.0, 3.14, 30.77], [5.43, 1.93, 30.07], [5.43, 4.39, 29.5], [-0.0, 0.69, 28.8], [0.0, 2.98, 28.46], [5.43, 1.31, 27.58], [5.43, 3.58, 27.22], [7.23, 9.72, 26.52], [0.0, 2.35, 26.0], [5.43, 1.12, 25.27], [5.46, 3.77, 24.9], [0.0, 0.45, 24.0], [7.19, 2.91, 23.73], [5.32, 1.87, 23.01], [1.81, 9.31, 36.4], [3.62, 5.57, 35.87], [3.62, 7.88, 35.52], [1.81, 6.3, 34.68], [1.81, 8.56, 34.29], [3.62, 4.89, 33.55], [3.62, 7.34, 33.04], [1.81, 6.11, 32.35], [1.81, 8.73, 31.99], [3.62, 5.45, 31.12], [3.62, 8.05, 30.77], [1.81, 6.84, 30.07], [1.81, 9.3, 29.5], [3.62, 5.6, 28.8], [3.62, 7.89, 28.47], [1.81, 6.22, 27.58], [1.81, 8.49, 27.22], [3.62, 4.81, 26.54], [3.62, 7.27, 25.98], [1.81, 6.03, 25.27], [1.77, 8.68, 24.9], [3.63, 5.38, 24.03], [3.55, 8.06, 23.74], [1.91, 6.78, 23.01], [1.81, 4.4, 36.4], [3.62, 0.66, 35.87], [3.62, 2.97, 35.52], [1.81, 1.39, 34.68], [1.81, 3.64, 34.29], [3.62, 9.81, 33.55], [3.62, 2.43, 33.04], [1.81, 1.2, 32.35], [1.81, 3.81, 31.99], [3.62, 0.53, 31.12], [3.62, 3.14, 30.77], [1.81, 1.93, 30.07], [1.81, 4.39, 29.5], [3.62, 0.69, 28.8], [3.62, 2.98, 28.47], [1.81, 1.31, 27.58], [1.81, 3.58, 27.21], [3.61, 9.72, 26.54], [3.62, 2.36, 25.98], [1.8, 1.12, 25.27], [1.8, 3.76, 24.88], [3.6, 0.47, 24.03], [3.68, 3.14, 23.74], [1.94, 1.98, 23.06]], "largest_force_eV_per_A": 0.021}, "run_times": ["structure search with the learned potential PET-MAD and D3 (162 atoms): 762 s on 16 vCPUs (AMD EPYC).", "r²SCAN+rVV10 relaxation of a slab in our DFT code, 7 runs (66 to 162 atoms): 89 to 528 s each on 16 vCPUs (AMD EPYC, Intel Xeon).", "r²SCAN+rVV10 single point of a slab in our DFT code, 3 runs (162 atoms): 353 to 456 s each on 60 vCPUs (AMD EPYC).", "r²SCAN+rVV10 single point of a slab in our DFT code, 4 runs (66 to 96 atoms): 131 to 317 s each on 16 vCPUs (AMD EPYC, Intel Xeon)."]}